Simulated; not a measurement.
{"material": "monolayer α-In₂Se₃ (octahedral In down) on NiSi₂(111)", "family": "contacts to monolayer semiconductors", "design": {"channel": "octa-down-In2Se3", "contact": "NiSi2", "face": null}, "system": "monolayer α-In₂Se₃ (octahedral In down) on NiSi₂(111)", "channel": "α-In₂Se₃ (octahedral In down)", "contact": "NiSi₂", "contact_structure": "fluorite", "contact_face": "(111)", "method": "One unstrained sheet on a slab of the contact, relaxed in r²SCAN+rVV10 by our DFT code, with 0.1 eV of Gaussian smearing, from a structure that the learned potential PET-MAD had chosen and relaxed. The free sheet's HSE06 band edges, with spin–orbit shifts from r²SCAN in VASP, are placed by the electrostatic potential at the sheet's innermost atoms. The values are the cells' weighted mean.", "check_against_measurements": {"summary": "Against published spectra of 18 monolayers on clean conductors (such as those of Bruix et al.), hole barriers were 0.20 eV off (root mean square, and 0.64 at worst), and the change from one channel to another 0.13 eV off, while three monolayer transistors' electron barriers (Xing et al. and Liu et al.) were 0.16 to 0.63 eV under the calculated ones. The change from one contact to another is much less sure: in those spectra it was 0.23 eV off, no better than predicting no change (0.20), and in devices, mostly of thicker flakes that were calculated as one sheet, it was 0.34 eV off against 0.42, a gain that rests on one laboratory's series, with only 5 of 14 large calculated changes measured at half their size or more. One more measured contact gave no result, as its relaxation didn't settle. A later comparison, with one spectrum each of MoSSe, WSSe, PtTe₂, phosphorene, arsenene and PbI₂ (such as that of Sakano et al.), was worse: their hole barriers were 0.38 eV off (0.73 for phosphorene), and a change of channel 0.41 eV, against 0.73 for predicting none. Beyond those, only the dichalcogenides of Mo and W, PtSe₂, InSe and GaSe were compared. The other properties, the metallic compounds and most of the other contacts weren't.", "properties": {"electron barrier": {"bar": "missed, with an error of 0.23 eV in a change of contact in spectra, against 0.20 for predicting no change, though it met the bar in devices and, over all the spectra, for a change of channel", "least_change_taken_as_resolved": "0.45 eV"}, "hole barrier": {"bar": "missed, with an error of 0.23 eV in a change of contact in spectra, against 0.20 for predicting no change, though it met the bar in devices and, over all the spectra, for a change of channel", "least_change_taken_as_resolved": "0.45 eV"}}, "failed": {"a barrier's change between two contacts, against spectra": "an error in a change of 0.23 eV, against a bar of 0.40 and 0.20 for predicting no change, though it beat that against devices"}}, "limits": "This is an ideal, clean and static contact to an undoped sheet, unlike a metal that is evaporated straight onto one. The free sheet's edges are moved rigidly, which leaves out the contact's screening of the gap and the mixing of their states. Barriers read from transistors can be far lower. Only pure Fe, Co and Ni have spin, and no charge density wave is looked for, though a contact's free top layer can relax into one. The sheet can shift one thin slab's work function by up to about 0.3 eV.", "notes": ["its edges are moved with the potential at its middle, so once carriers enter a band that lies on one side, the barriers can be off by about 0.3 eV"], "caution": "Some of these results are doubtful; see the notes after them.", "definitions": "The electron barrier is the sheet's conduction edge less the Fermi level, and the hole barrier the Fermi level less its valence edge. The spacing is between the two facing planes of atoms. The work of separation parts the two without letting either relax.", "free_sheet": {"structure": "α", "lattice_A": [4.028, 4.028], "ionisation_energy_eV": 6.893, "electron_affinity_eV": 5.355}, "values": {"electron_barrier_eV": -0.368, "hole_barrier_eV": 1.906, "work_function_of_slab_underside_eV": 4.757, "vacuum_level_change_on_adding_sheet_eV": -0.714, "rigid_work_of_separation_J_per_m2": 0.669, "spacing_between_outer_planes_A": 2.514}, "cells": [{"contact_thickness": "9 planes", "contact_strains": [0.0181, 0.0181], "area_A2": 168.6, "weight": 0.5, "values": {"electron_barrier_eV": -0.379, "hole_barrier_eV": 1.917, "work_function_of_slab_underside_eV": 4.775, "vacuum_level_change_on_adding_sheet_eV": -0.872, "rigid_work_of_separation_J_per_m2": 0.45, "spacing_between_outer_planes_A": 2.628}, "largest_force_eV_per_A": 0.015, "structure_from_learned_potential": {"cell_A": [[0.0, 13.953, 0.0], [-12.083, -6.976, 0.0], [0.0, 0.0, 30.978]], "symbols": ["Se", "In", "Se", "In", "Se", "Se", "In", "Se", "In", "Se", "Se", "In", "Se", "In", "Se", "Se", "In", "Se", "In", "Se", "Se", "In", "Se", "In", "Se", "Se", "In", "Se", "In", "Se", "Se", "In", "Se", "In", "Se", "Se", "In", "Se", "In", "Se", "Se", "In", "Se", "In", "Se", "Se", "In", "Se", "In", "Se", "Se", "In", "Se", "In", "Se", "Se", "In", "Se", "In", "Se", "Si", "Si", "Si", "Si", "Si", "Si", "Si", "Si", "Si", "Si", "Si", "Si", "Si", "Ni", "Ni", "Ni", "Ni", "Ni", "Ni", "Ni", "Ni", "Ni", "Ni", "Ni", "Ni", "Ni", "Si", "Si", "Si", "Si", "Si", "Si", "Si", "Si", "Si", "Si", "Si", "Si", "Si", "Si", "Si", "Si", "Si", "Si", "Si", "Si", "Si", "Si", "Si", "Si", "Si", "Si", "Ni", "Ni", "Ni", "Ni", "Ni", "Ni", "Ni", "Ni", "Ni", "Ni", "Ni", "Ni", "Ni", "Si", "Si", "Si", "Si", "Si", "Si", "Si", "Si", "Si", "Si", "Si", "Si", "Si", "Si", "Si", "Si", "Si", "Si", "Si", "Si", "Si", "Si", "Si", "Si", "Si", "Si", "Ni", "Ni", "Ni", "Ni", "Ni", "Ni", "Ni", "Ni", "Ni", "Ni", "Ni", "Ni", "Ni", "Si", "Si", "Si", "Si", "Si", "Si", "Si", "Si", "Si", "Si", "Si", "Si", "Si"], "positions_A": [[-16.663, 4.846, 23.948], [-16.671, 7.178, 22.725], [-16.694, 7.158, 20.179], [-14.659, 5.941, 18.568], [-16.661, 4.892, 17.16], [-12.644, 4.82, 23.978], [-12.649, 7.153, 22.759], [-12.692, 7.151, 20.212], [-10.674, 6.018, 18.548], [-12.649, 4.826, 17.193], [-14.659, 8.35, 23.947], [-14.65, 10.636, 22.635], [-14.706, 10.604, 20.076], [-12.652, 9.375, 18.512], [-14.791, 8.246, 17.071], [-16.667, 11.805, 23.845], [-16.669, 14.124, 22.607], [-16.623, 14.114, 20.047], [-14.584, 12.902, 18.466], [-16.688, 11.786, 17.052], [-10.599, 8.294, 23.951], [-10.624, 10.63, 22.749], [-10.72, 10.65, 20.21], [-8.681, 9.537, 18.619], [-10.574, 8.294, 17.168], [-12.665, 11.781, 23.932], [-12.654, 14.103, 22.705], [-12.659, 14.093, 20.157], [-10.555, 12.982, 18.633], [-12.635, 11.611, 17.028], [-14.681, 15.255, 23.916], [-14.655, 17.604, 22.744], [-14.63, 17.557, 20.196], [-12.595, 16.471, 18.545], [-14.54, 15.196, 17.047], [-6.559, 8.293, 23.916], [-6.589, 10.639, 22.734], [-6.581, 10.58, 20.195], [-4.525, 9.539, 18.51], [-6.465, 8.427, 17.024], [-8.604, 11.794, 23.963], [-8.613, 14.13, 22.761], [-8.562, 14.176, 20.223], [-6.624, 12.909, 18.58], [-8.629, 11.801, 17.186], [-10.653, 15.275, 23.952], [-10.622, 17.618, 22.756], [-10.607, 17.668, 20.209], [-8.703, 16.478, 18.549], [-10.675, 15.244, 17.176], [-6.596, 15.326, 23.946], [-6.602, 17.609, 22.636], [-6.614, 17.676, 20.078], [-4.676, 16.387, 18.498], [-6.776, 15.361, 17.051], [-8.576, 18.769, 23.933], [-8.586, 21.095, 22.707], [-8.584, 21.118, 20.159], [-6.612, 20.034, 18.461], [-8.619, 18.91, 17.058], [-0.019, 0.006, 14.597], [-0.932, 3.851, 14.64], [-3.632, 1.083, 14.628], [-6.476, -1.633, 14.538], [-9.338, -4.314, 14.542], [-1.914, 7.588, 14.633], [-4.644, 4.832, 14.621], [-7.354, 2.111, 14.625], [-10.224, -0.488, 14.539], [-2.787, 11.258, 14.594], [-5.653, 8.537, 14.632], [-8.397, 5.825, 14.634], [-11.14, 3.241, 14.595], [-3.08, 3.251, 13.839], [-4.068, 6.974, 13.836], [-6.788, 4.261, 13.835], [-9.511, 1.647, 13.812], [-0.337, 6.014, 13.823], [-4.982, 10.634, 13.811], [-7.83, 7.981, 13.822], [-10.55, 5.39, 13.809], [-1.214, 9.67, 13.81], [-5.789, 0.496, 13.82], [-8.688, -2.148, 13.803], [-11.549, -4.767, 13.815], [-2.179, -0.568, 13.808], [-1.577, 1.59, 13.152], [-2.484, 5.398, 13.18], [-5.235, 2.665, 13.176], [-8.007, -0.01, 13.171], [-10.874, -2.631, 13.172], [-3.386, 9.113, 13.155], [-6.227, 6.424, 13.177], [-8.982, 3.787, 13.153], [-11.707, 1.134, 13.154], [-4.325, -1.16, 13.153], [-7.167, -3.794, 13.172], [-10.001, 7.547, 13.153], [-0.616, 11.808, 13.146], [-10.534, 5.366, 11.54], [-11.464, -4.83, 11.54], [-2.169, -0.537, 11.54], [-4.957, 10.733, 11.54], [-7.746, 8.05, 11.54], [-0.31, 5.903, 11.54], [-3.098, 3.22, 11.54], [-5.887, 0.537, 11.54], [-8.675, -2.147, 11.54], [-1.239, 9.66, 11.54], [-4.028, 6.976, 11.54], [-6.816, 4.293, 11.54], [-9.605, 1.61, 11.54], [-1.549, 1.61, 10.796], [-2.479, 5.366, 10.796], [-5.267, 2.683, 10.796], [-8.056, 0.0, 10.796], [-10.844, -2.683, 10.796], [-3.408, 9.123, 10.796], [-6.197, 6.44, 10.796], [-8.985, 3.756, 10.796], [-11.774, 1.073, 10.796], [-4.338, -1.073, 10.796], [-7.126, -3.756, 10.796], [-9.915, 7.513, 10.796], [-0.62, 11.806, 10.796], [0.0, 0.0, 10.038], [-0.93, 3.756, 10.038], [-3.718, 1.073, 10.038], [-6.506, -1.61, 10.038], [-9.295, -4.293, 10.038], [-1.859, 7.513, 10.038], [-4.648, 4.83, 10.038], [-7.436, 2.147, 10.038], [-10.224, -0.537, 10.038], [-2.788, 11.27, 10.038], [-5.577, 8.586, 10.038], [-8.366, 5.903, 10.038], [-11.154, 3.22, 10.038], [-8.985, 3.756, 8.429], [-9.915, 7.513, 8.429], [-0.62, 11.806, 8.429], [-3.408, 9.123, 8.429], [-6.197, 6.44, 8.429], [-10.844, -2.683, 8.429], [-1.549, 1.61, 8.429], [-4.338, -1.073, 8.429], [-7.126, -3.756, 8.429], [-11.774, 1.073, 8.429], [-2.479, 5.366, 8.429], [-5.267, 2.683, 8.429], [-8.056, 0.0, 8.429], [0.0, 0.0, 7.74], [-0.93, 3.756, 7.74], [-3.718, 1.073, 7.74], [-6.506, -1.61, 7.74], [-9.295, -4.293, 7.74], [-1.859, 7.513, 7.74], [-4.648, 4.83, 7.74], [-7.436, 2.147, 7.74], [-10.224, -0.537, 7.74], [-2.788, 11.27, 7.74], [-5.577, 8.586, 7.74], [-8.366, 5.903, 7.74], [-11.154, 3.22, 7.74], [-10.534, 5.366, 7.0], [-11.464, -4.83, 7.0], [-2.169, -0.537, 7.0], [-4.957, 10.733, 7.0], [-7.746, 8.05, 7.0], [-0.31, 5.903, 7.0], [-3.098, 3.22, 7.0], [-5.887, 0.537, 7.0], [-8.675, -2.147, 7.0], [-1.239, 9.66, 7.0], [-4.028, 6.976, 7.0], [-6.816, 4.293, 7.0], [-9.605, 1.61, 7.0]]}, "structure_after_dft": {"cell_A": [[0.0, 13.953, 0.0], [-12.083, -6.976, 0.0], [0.0, 0.0, 30.978]], "symbols": ["Se", "In", "Se", "In", "Se", "Se", "In", "Se", "In", "Se", "Se", "In", "Se", "In", "Se", "Se", "In", "Se", "In", "Se", "Se", "In", "Se", "In", "Se", "Se", "In", "Se", "In", "Se", "Se", "In", "Se", "In", "Se", "Se", "In", "Se", "In", "Se", "Se", "In", "Se", "In", "Se", "Se", "In", "Se", "In", "Se", "Se", "In", "Se", "In", "Se", "Se", "In", "Se", "In", "Se", "Si", "Si", "Si", "Si", "Si", "Si", "Si", "Si", "Si", "Si", "Si", "Si", "Si", "Ni", "Ni", "Ni", "Ni", "Ni", "Ni", "Ni", "Ni", "Ni", "Ni", "Ni", "Ni", "Ni", "Si", "Si", "Si", "Si", "Si", "Si", "Si", "Si", "Si", "Si", "Si", "Si", "Si", "Si", "Si", "Si", "Si", "Si", "Si", "Si", "Si", "Si", "Si", "Si", "Si", "Si", "Ni", "Ni", "Ni", "Ni", "Ni", "Ni", "Ni", "Ni", "Ni", "Ni", "Ni", "Ni", "Ni", "Si", "Si", "Si", "Si", "Si", "Si", "Si", "Si", "Si", "Si", "Si", "Si", "Si", "Si", "Si", "Si", "Si", "Si", "Si", "Si", "Si", "Si", "Si", "Si", "Si", "Si", "Ni", "Ni", "Ni", "Ni", "Ni", "Ni", "Ni", "Ni", "Ni", "Ni", "Ni", "Ni", "Ni", "Si", "Si", "Si", "Si", "Si", "Si", "Si", "Si", "Si", "Si", "Si", "Si", "Si"], "positions_A": [[-16.664, 4.842, 23.974], [-16.659, 7.171, 22.741], [-16.692, 7.134, 20.208], [-14.65, 5.974, 18.601], [-16.624, 4.87, 17.184], [-12.645, 4.815, 24.016], [-12.646, 7.143, 22.79], [-12.66, 7.149, 20.256], [-10.644, 5.981, 18.598], [-12.646, 4.822, 17.247], [-14.655, 8.342, 23.985], [-14.659, 10.64, 22.7], [-14.677, 10.632, 20.162], [-12.611, 9.426, 18.58], [-14.673, 8.286, 17.185], [-16.67, 11.797, 23.934], [-16.671, 14.113, 22.69], [-16.664, 14.108, 20.151], [-14.607, 12.956, 18.55], [-16.674, 11.792, 17.145], [-10.603, 8.284, 23.984], [-10.633, 10.605, 22.736], [-10.666, 10.666, 20.208], [-8.646, 9.506, 18.541], [-10.61, 8.25, 17.192], [-12.653, 11.787, 23.952], [-12.668, 14.113, 22.73], [-12.631, 14.106, 20.198], [-10.588, 12.959, 18.523], [-12.655, 11.683, 17.118], [-14.683, 15.264, 23.975], [-14.653, 17.601, 22.777], [-14.653, 17.584, 20.241], [-12.634, 16.457, 18.592], [-14.626, 15.265, 17.167], [-6.582, 8.299, 23.949], [-6.578, 10.636, 22.728], [-6.611, 10.584, 20.201], [-4.568, 9.522, 18.563], [-6.506, 8.35, 17.116], [-8.612, 11.795, 23.934], [-8.629, 14.137, 22.733], [-8.577, 14.129, 20.207], [-6.618, 12.923, 18.534], [-8.606, 11.788, 17.123], [-10.656, 15.274, 23.974], [-10.626, 17.616, 22.782], [-10.611, 17.621, 20.246], [-8.669, 16.431, 18.577], [-10.692, 15.296, 17.18], [-6.601, 15.301, 23.954], [-6.592, 17.61, 22.697], [-6.592, 17.62, 20.159], [-4.61, 16.393, 18.548], [-6.691, 15.343, 17.124], [-8.584, 18.759, 23.977], [-8.594, 21.08, 22.733], [-8.606, 21.116, 20.199], [-6.63, 19.968, 18.543], [-8.631, 18.8, 17.175], [-0.016, 0.011, 14.521], [-0.946, 3.805, 14.549], [-3.682, 1.075, 14.538], [-6.492, -1.634, 14.512], [-9.325, -4.298, 14.513], [-1.883, 7.546, 14.549], [-4.644, 4.831, 14.58], [-7.385, 2.14, 14.541], [-10.218, -0.51, 14.513], [-2.793, 11.249, 14.522], [-5.612, 8.547, 14.553], [-8.378, 5.87, 14.545], [-11.135, 3.23, 14.522], [-3.099, 3.238, 13.807], [-4.044, 6.967, 13.809], [-6.793, 4.288, 13.806], [-9.547, 1.64, 13.781], [-0.324, 5.958, 13.789], [-4.963, 10.668, 13.784], [-7.787, 8.017, 13.79], [-10.542, 5.382, 13.789], [-1.22, 9.664, 13.789], [-5.838, 0.516, 13.786], [-8.681, -2.147, 13.751], [-11.518, -4.796, 13.784], [-2.175, -0.557, 13.788], [-1.576, 1.602, 13.13], [-2.481, 5.38, 13.142], [-5.255, 2.676, 13.14], [-8.028, -0.002, 13.14], [-10.863, -2.657, 13.141], [-3.389, 9.104, 13.131], [-6.208, 6.436, 13.142], [-8.973, 3.784, 13.131], [-11.736, 1.1, 13.136], [-4.335, -1.12, 13.135], [-7.144, -3.78, 13.141], [-9.956, 7.534, 13.135], [-0.617, 11.806, 13.126], [-10.534, 5.366, 11.529], [-11.464, -4.83, 11.529], [-2.169, -0.537, 11.529], [-4.957, 10.733, 11.529], [-7.746, 8.05, 11.529], [-0.31, 5.903, 11.529], [-3.098, 3.22, 11.529], [-5.887, 0.537, 11.529], [-8.675, -2.147, 11.529], [-1.239, 9.66, 11.529], [-4.028, 6.976, 11.529], [-6.816, 4.293, 11.529], [-9.605, 1.61, 11.529], [-1.549, 1.61, 10.757], [-2.479, 5.366, 10.757], [-5.267, 2.683, 10.757], [-8.056, 0.0, 10.757], [-10.844, -2.683, 10.757], [-3.408, 9.123, 10.757], [-6.197, 6.44, 10.757], [-8.985, 3.756, 10.757], [-11.774, 1.073, 10.757], [-4.338, -1.073, 10.757], [-7.126, -3.756, 10.757], [-9.915, 7.513, 10.757], [-0.62, 11.806, 10.757], [0.0, 0.0, 10.018], [-0.93, 3.756, 10.018], [-3.718, 1.073, 10.018], [-6.506, -1.61, 10.018], [-9.295, -4.293, 10.018], [-1.859, 7.513, 10.018], [-4.648, 4.83, 10.018], [-7.436, 2.147, 10.018], [-10.224, -0.537, 10.018], [-2.788, 11.27, 10.018], [-5.577, 8.586, 10.018], [-8.366, 5.903, 10.018], [-11.154, 3.22, 10.018], [-8.985, 3.756, 8.409], [-9.915, 7.513, 8.409], [-0.62, 11.806, 8.409], [-3.408, 9.123, 8.409], [-6.197, 6.44, 8.409], [-10.844, -2.683, 8.409], [-1.549, 1.61, 8.409], [-4.338, -1.073, 8.409], [-7.126, -3.756, 8.409], [-11.774, 1.073, 8.409], [-2.479, 5.366, 8.409], [-5.267, 2.683, 8.409], [-8.056, 0.0, 8.409], [0.0, 0.0, 7.734], [-0.93, 3.756, 7.734], [-3.718, 1.073, 7.734], [-6.506, -1.61, 7.734], [-9.295, -4.293, 7.734], [-1.859, 7.513, 7.734], [-4.648, 4.83, 7.734], [-7.436, 2.147, 7.734], [-10.224, -0.537, 7.734], [-2.788, 11.27, 7.734], [-5.577, 8.586, 7.734], [-8.366, 5.903, 7.734], [-11.154, 3.22, 7.734], [-10.534, 5.366, 7.048], [-11.464, -4.83, 7.048], [-2.169, -0.537, 7.048], [-4.957, 10.733, 7.048], [-7.746, 8.05, 7.048], [-0.31, 5.903, 7.048], [-3.098, 3.22, 7.048], [-5.887, 0.537, 7.048], [-8.675, -2.147, 7.048], [-1.239, 9.66, 7.048], [-4.028, 6.976, 7.048], [-6.816, 4.293, 7.048], [-9.605, 1.61, 7.048]]}}, {"contact_thickness": "12 planes", "contact_strains": [0.0181, 0.0181], "area_A2": 168.6, "weight": 0.5, "values": {"electron_barrier_eV": -0.357, "hole_barrier_eV": 1.895, "work_function_of_slab_underside_eV": 4.739, "vacuum_level_change_on_adding_sheet_eV": -0.557, "rigid_work_of_separation_J_per_m2": 0.889, "spacing_between_outer_planes_A": 2.401}, "largest_force_eV_per_A": 0.032, "structure_from_learned_potential": {"cell_A": [[0.0, 13.953, 0.0], [-12.083, -6.976, 0.0], [0.0, 0.0, 34.164]], "symbols": ["Se", "In", "Se", "In", "Se", "Se", "In", "Se", "In", "Se", "Se", "In", "Se", "In", "Se", "Se", "In", "Se", "In", "Se", "Se", "In", "Se", "In", "Se", "Se", "In", "Se", "In", "Se", "Se", "In", "Se", "In", "Se", "Se", "In", "Se", "In", "Se", "Se", "In", "Se", "In", "Se", "Se", "In", "Se", "In", "Se", "Se", "In", "Se", "In", "Se", "Se", "In", "Se", "In", "Se", "Si", "Si", "Si", "Si", "Si", "Si", "Si", "Si", "Si", "Si", "Si", "Si", "Si", "Ni", "Ni", "Ni", "Ni", "Ni", "Ni", "Ni", "Ni", "Ni", "Ni", "Ni", "Ni", "Ni", "Si", "Si", "Si", "Si", "Si", "Si", "Si", "Si", "Si", "Si", "Si", "Si", "Si", "Si", "Si", "Si", "Si", "Si", "Si", "Si", "Si", "Si", "Si", "Si", "Si", "Si", "Ni", "Ni", "Ni", "Ni", "Ni", "Ni", "Ni", "Ni", "Ni", "Ni", "Ni", "Ni", "Ni", "Si", "Si", "Si", "Si", "Si", "Si", "Si", "Si", "Si", "Si", "Si", "Si", "Si", "Si", "Si", "Si", "Si", "Si", "Si", "Si", "Si", "Si", "Si", "Si", "Si", "Si", "Ni", "Ni", "Ni", "Ni", "Ni", "Ni", "Ni", "Ni", "Ni", "Ni", "Ni", "Ni", "Ni", "Si", "Si", "Si", "Si", "Si", "Si", "Si", "Si", "Si", "Si", "Si", "Si", "Si", "Si", "Si", "Si", "Si", "Si", "Si", "Si", "Si", "Si", "Si", "Si", "Si", "Si", "Ni", "Ni", "Ni", "Ni", "Ni", "Ni", "Ni", "Ni", "Ni", "Ni", "Ni", "Ni", "Ni", "Si", "Si", "Si", "Si", "Si", "Si", "Si", "Si", "Si", "Si", "Si", "Si", "Si"], "positions_A": [[-13.472, 3.731, 27.123], [-13.5, 6.008, 25.798], [-13.511, 6.07, 23.247], [-11.521, 4.748, 21.686], [-13.584, 3.689, 20.351], [-9.451, 3.7, 27.138], [-9.462, 6.008, 25.873], [-9.556, 6.008, 23.331], [-7.494, 4.82, 21.756], [-9.474, 3.664, 20.358], [-11.499, 7.199, 27.02], [-11.477, 9.487, 25.712], [-11.496, 9.475, 23.149], [-9.406, 8.278, 21.687], [-11.541, 7.093, 20.166], [-13.47, 10.621, 27.006], [-13.492, 12.982, 25.855], [-13.457, 12.91, 23.314], [-11.426, 11.846, 21.565], [-13.474, 10.735, 20.155], [-7.464, 7.16, 27.145], [-7.458, 9.479, 25.905], [-7.493, 9.519, 23.367], [-5.451, 8.337, 21.785], [-7.417, 7.098, 20.366], [-9.518, 10.627, 27.058], [-9.48, 12.962, 25.854], [-9.475, 12.93, 23.311], [-7.398, 11.85, 21.725], [-9.404, 10.517, 20.184], [-11.479, 14.126, 27.109], [-11.467, 16.473, 25.927], [-11.491, 16.44, 23.393], [-9.47, 15.312, 21.737], [-11.454, 14.196, 20.304], [-3.386, 7.148, 27.164], [-3.418, 9.496, 25.981], [-3.418, 9.453, 23.451], [-1.415, 8.315, 21.753], [-3.415, 7.207, 20.387], [-5.461, 10.669, 27.138], [-5.437, 12.98, 25.879], [-5.395, 13.058, 23.338], [-3.46, 11.73, 21.813], [-5.45, 10.636, 20.386], [-7.467, 14.114, 27.102], [-7.443, 16.467, 25.925], [-7.458, 16.469, 23.392], [-5.516, 15.368, 21.635], [-7.511, 14.138, 20.334], [-3.405, 14.155, 27.054], [-3.412, 16.461, 25.781], [-3.397, 16.474, 23.228], [-1.451, 15.324, 21.503], [-3.533, 14.225, 20.155], [-5.384, 17.583, 27.121], [-5.423, 19.943, 25.972], [-5.508, 19.968, 23.441], [-3.52, 18.889, 21.792], [-5.426, 17.715, 20.322], [0.049, 0.019, 17.721], [-0.964, 3.741, 17.722], [-3.692, 1.019, 17.737], [-6.493, -1.577, 17.634], [-9.322, -4.21, 17.718], [-1.872, 7.485, 17.626], [-4.682, 4.789, 17.654], [-7.444, 2.152, 17.671], [-10.245, -0.51, 17.669], [-2.74, 11.26, 17.627], [-5.59, 8.601, 17.617], [-8.381, 5.93, 17.65], [-11.135, 3.211, 17.658], [-3.125, 3.172, 16.914], [-4.08, 6.939, 16.88], [-6.869, 4.317, 16.882], [-9.602, 1.6, 16.878], [-0.339, 5.851, 16.893], [-4.914, 10.753, 16.877], [-7.8, 8.128, 16.898], [-10.546, 5.373, 16.892], [-1.219, 9.598, 16.879], [-5.839, 0.562, 16.89], [-8.665, -2.09, 16.886], [-11.47, -4.8, 16.916], [-2.095, -0.552, 16.905], [-1.542, 1.607, 16.257], [-2.514, 5.343, 16.241], [-5.303, 2.711, 16.227], [-8.021, 0.032, 16.222], [-10.828, -2.666, 16.239], [-3.41, 9.095, 16.234], [-6.255, 6.472, 16.232], [-9.01, 3.752, 16.22], [-11.765, 1.032, 16.221], [-4.3, -1.061, 16.236], [-7.106, -3.71, 16.238], [-9.931, 7.525, 16.238], [-0.606, 11.757, 16.227], [-10.534, 5.366, 14.619], [-11.464, -4.83, 14.619], [-2.169, -0.537, 14.619], [-4.957, 10.733, 14.619], [-7.746, 8.05, 14.619], [-0.31, 5.903, 14.619], [-3.098, 3.22, 14.619], [-5.887, 0.537, 14.619], [-8.675, -2.147, 14.619], [-1.239, 9.66, 14.619], [-4.028, 6.976, 14.619], [-6.816, 4.293, 14.619], [-9.605, 1.61, 14.619], [-1.549, 1.61, 13.855], [-2.479, 5.366, 13.855], [-5.267, 2.683, 13.855], [-8.056, 0.0, 13.855], [-10.844, -2.683, 13.855], [-3.408, 9.123, 13.855], [-6.197, 6.44, 13.855], [-8.985, 3.756, 13.855], [-11.774, 1.073, 13.855], [-4.338, -1.073, 13.855], [-7.126, -3.756, 13.855], [-9.915, 7.513, 13.855], [-0.62, 11.806, 13.855], [0.0, 0.0, 13.126], [-0.93, 3.756, 13.126], [-3.718, 1.073, 13.126], [-6.506, -1.61, 13.126], [-9.295, -4.293, 13.126], [-1.859, 7.513, 13.126], [-4.648, 4.83, 13.126], [-7.436, 2.147, 13.126], [-10.224, -0.537, 13.126], [-2.788, 11.27, 13.126], [-5.577, 8.586, 13.126], [-8.366, 5.903, 13.126], [-11.154, 3.22, 13.126], [-8.985, 3.756, 11.533], [-9.915, 7.513, 11.533], [-0.62, 11.806, 11.533], [-3.408, 9.123, 11.533], [-6.197, 6.44, 11.533], [-10.844, -2.683, 11.533], [-1.549, 1.61, 11.533], [-4.338, -1.073, 11.533], [-7.126, -3.756, 11.533], [-11.774, 1.073, 11.533], [-2.479, 5.366, 11.533], [-5.267, 2.683, 11.533], [-8.056, 0.0, 11.533], [0.0, 0.0, 10.807], [-0.93, 3.756, 10.807], [-3.718, 1.073, 10.807], [-6.506, -1.61, 10.807], [-9.295, -4.293, 10.807], [-1.859, 7.513, 10.807], [-4.648, 4.83, 10.807], [-7.436, 2.147, 10.807], [-10.224, -0.537, 10.807], [-2.788, 11.27, 10.807], [-5.577, 8.586, 10.807], [-8.366, 5.903, 10.807], [-11.154, 3.22, 10.807], [-10.534, 5.366, 10.032], [-11.464, -4.83, 10.032], [-2.169, -0.537, 10.032], [-4.957, 10.733, 10.032], [-7.746, 8.05, 10.032], [-0.31, 5.903, 10.032], [-3.098, 3.22, 10.032], [-5.887, 0.537, 10.032], [-8.675, -2.147, 10.032], [-1.239, 9.66, 10.032], [-4.028, 6.976, 10.032], [-6.816, 4.293, 10.032], [-9.605, 1.61, 10.032], [-7.436, 2.147, 8.432], [-8.366, 5.903, 8.432], [-11.154, 3.22, 8.432], [-1.859, 7.513, 8.432], [-4.648, 4.83, 8.432], [-9.295, -4.293, 8.432], [0.0, 13.953, 8.432], [-2.788, 11.27, 8.432], [-5.577, 8.586, 8.432], [-10.224, -0.537, 8.432], [-0.93, 3.756, 8.432], [-3.718, 1.073, 8.432], [-6.506, -1.61, 8.432], [-10.534, 5.366, 7.742], [-11.464, -4.83, 7.742], [-2.169, -0.537, 7.742], [-4.957, 10.733, 7.742], [-7.746, 8.05, 7.742], [-0.31, 5.903, 7.742], [-3.098, 3.22, 7.742], [-5.887, 0.537, 7.742], [-8.675, -2.147, 7.742], [-1.239, 9.66, 7.742], [-4.028, 6.976, 7.742], [-6.816, 4.293, 7.742], [-9.605, 1.61, 7.742], [-8.985, 3.756, 7.0], [-9.915, 7.513, 7.0], [-0.62, 11.806, 7.0], [-3.408, 9.123, 7.0], [-6.197, 6.44, 7.0], [-10.844, -2.683, 7.0], [-1.549, 1.61, 7.0], [-4.338, -1.073, 7.0], [-7.126, -3.756, 7.0], [-11.774, 1.073, 7.0], [-2.479, 5.366, 7.0], [-5.267, 2.683, 7.0], [-8.056, 0.0, 7.0]]}, "structure_after_dft": {"cell_A": [[0.0, 13.953, 0.0], [-12.083, -6.976, 0.0], [0.0, 0.0, 34.164]], "symbols": ["Se", "In", "Se", "In", "Se", "Se", "In", "Se", "In", "Se", "Se", "In", "Se", "In", "Se", "Se", "In", "Se", "In", "Se", "Se", "In", "Se", "In", "Se", "Se", "In", "Se", "In", "Se", "Se", "In", "Se", "In", "Se", "Se", "In", "Se", "In", "Se", "Se", "In", "Se", "In", "Se", "Se", "In", "Se", "In", "Se", "Se", "In", "Se", "In", "Se", "Se", "In", "Se", "In", "Se", "Si", "Si", "Si", "Si", "Si", "Si", "Si", "Si", "Si", "Si", "Si", "Si", "Si", "Ni", "Ni", "Ni", "Ni", "Ni", "Ni", "Ni", "Ni", "Ni", "Ni", "Ni", "Ni", "Ni", "Si", "Si", "Si", "Si", "Si", "Si", "Si", "Si", "Si", "Si", "Si", "Si", "Si", "Si", "Si", "Si", "Si", "Si", "Si", "Si", "Si", "Si", "Si", "Si", "Si", "Si", "Ni", "Ni", "Ni", "Ni", "Ni", "Ni", "Ni", "Ni", "Ni", "Ni", "Ni", "Ni", "Ni", "Si", "Si", "Si", "Si", "Si", "Si", "Si", "Si", "Si", "Si", "Si", "Si", "Si", "Si", "Si", "Si", "Si", "Si", "Si", "Si", "Si", "Si", "Si", "Si", "Si", "Si", "Ni", "Ni", "Ni", "Ni", "Ni", "Ni", "Ni", "Ni", "Ni", "Ni", "Ni", "Ni", "Ni", "Si", "Si", "Si", "Si", "Si", "Si", "Si", "Si", "Si", "Si", "Si", "Si", "Si", "Si", "Si", "Si", "Si", "Si", "Si", "Si", "Si", "Si", "Si", "Si", "Si", "Si", "Ni", "Ni", "Ni", "Ni", "Ni", "Ni", "Ni", "Ni", "Ni", "Ni", "Ni", "Ni", "Ni", "Si", "Si", "Si", "Si", "Si", "Si", "Si", "Si", "Si", "Si", "Si", "Si", "Si"], "positions_A": [[-13.395, 4.019, 27.264], [-13.478, 6.17, 25.854], [-13.699, 6.079, 23.269], [-11.646, 4.947, 21.692], [-13.714, 4.014, 20.044], [-9.422, 3.972, 27.022], [-9.483, 6.277, 25.775], [-9.62, 6.177, 23.23], [-7.571, 4.897, 21.659], [-9.676, 3.8, 20.293], [-11.475, 7.465, 26.988], [-11.473, 9.748, 25.726], [-11.626, 9.692, 23.187], [-9.58, 8.479, 21.657], [-11.669, 7.258, 20.233], [-13.474, 10.933, 26.94], [-13.546, 13.258, 25.689], [-13.66, 13.172, 23.121], [-11.666, 12.04, 21.506], [-13.579, 10.695, 20.189], [-7.4, 7.468, 26.763], [-7.413, 9.789, 25.499], [-7.528, 9.673, 22.965], [-5.369, 8.564, 20.125], [-7.81, 7.006, 20.029], [-9.414, 10.877, 26.864], [-9.489, 13.266, 25.799], [-9.697, 13.165, 23.253], [-7.76, 12.072, 21.615], [-9.681, 10.686, 20.118], [-11.537, 14.386, 26.969], [-11.548, 16.812, 25.895], [-11.778, 16.621, 23.314], [-9.701, 15.513, 21.724], [-11.509, 14.347, 20.15], [-3.447, 7.597, 26.65], [-3.117, 10.014, 25.061], [-4.108, 9.382, 22.424], [-1.637, 8.585, 21.452], [-3.002, 7.018, 19.771], [-5.384, 10.82, 26.712], [-5.429, 13.18, 25.713], [-5.576, 13.147, 23.151], [-3.675, 11.894, 21.53], [-5.875, 11.419, 19.834], [-7.424, 14.391, 26.959], [-7.429, 16.753, 25.817], [-7.59, 16.602, 23.284], [-5.654, 15.444, 21.548], [-7.74, 14.465, 20.233], [-3.452, 14.389, 26.958], [-3.399, 16.715, 25.774], [-3.569, 16.565, 23.231], [-1.541, 15.384, 21.715], [-3.566, 14.388, 20.178], [-5.398, 17.978, 26.899], [-5.372, 20.257, 25.53], [-5.598, 20.208, 23.005], [-3.589, 18.882, 21.733], [-5.47, 17.801, 20.162], [0.021, 0.033, 17.739], [-0.968, 3.735, 17.739], [-3.699, 1.037, 17.732], [-6.469, -1.605, 17.691], [-9.326, -4.211, 17.72], [-1.877, 7.439, 17.662], [-4.699, 4.758, 17.694], [-7.452, 2.119, 17.718], [-10.258, -0.512, 17.743], [-2.698, 11.26, 17.695], [-5.58, 8.592, 17.55], [-8.371, 5.969, 17.737], [-11.123, 3.221, 17.701], [-3.129, 3.176, 16.949], [-4.089, 6.898, 16.888], [-6.895, 4.301, 16.943], [-9.607, 1.612, 16.935], [-0.33, 5.853, 16.944], [-4.86, 10.74, 16.901], [-7.793, 8.143, 16.906], [-10.537, 5.396, 16.968], [-1.202, 9.577, 16.932], [-5.861, 0.535, 16.955], [-8.646, -2.076, 16.934], [-11.481, -4.798, 16.951], [-2.113, -0.54, 16.943], [-1.548, 1.61, 16.313], [-2.496, 5.319, 16.299], [-5.31, 2.692, 16.3], [-8.049, 0.048, 16.29], [-10.815, -2.667, 16.305], [-3.383, 9.07, 16.307], [-6.269, 6.446, 16.311], [-9.026, 3.75, 16.284], [-11.735, 1.024, 16.287], [-4.297, -1.055, 16.31], [-7.098, -3.695, 16.314], [-9.937, 7.54, 16.311], [-0.602, 11.768, 16.305], [-10.534, 5.366, 14.681], [-11.464, -4.83, 14.681], [-2.169, -0.537, 14.681], [-4.957, 10.733, 14.681], [-7.746, 8.05, 14.681], [-0.31, 5.903, 14.681], [-3.098, 3.22, 14.681], [-5.887, 0.537, 14.681], [-8.675, -2.147, 14.681], [-1.239, 9.66, 14.681], [-4.028, 6.976, 14.681], [-6.816, 4.293, 14.681], [-9.605, 1.61, 14.681], [-1.549, 1.61, 13.92], [-2.479, 5.366, 13.92], [-5.267, 2.683, 13.92], [-8.056, 0.0, 13.92], [-10.844, -2.683, 13.92], [-3.408, 9.123, 13.92], [-6.197, 6.44, 13.92], [-8.985, 3.756, 13.92], [-11.774, 1.073, 13.92], [-4.338, -1.073, 13.92], [-7.126, -3.756, 13.92], [-9.915, 7.513, 13.92], [-0.62, 11.806, 13.92], [0.0, 0.0, 13.184], [-0.93, 3.756, 13.184], [-3.718, 1.073, 13.184], [-6.506, -1.61, 13.184], [-9.295, -4.293, 13.184], [-1.859, 7.513, 13.184], [-4.648, 4.83, 13.184], [-7.436, 2.147, 13.184], [-10.224, -0.537, 13.184], [-2.788, 11.27, 13.184], [-5.577, 8.586, 13.184], [-8.366, 5.903, 13.184], [-11.154, 3.22, 13.184], [-8.985, 3.756, 11.609], [-9.915, 7.513, 11.609], [-0.62, 11.806, 11.609], [-3.408, 9.123, 11.609], [-6.197, 6.44, 11.609], [-10.844, -2.683, 11.609], [-1.549, 1.61, 11.609], [-4.338, -1.073, 11.609], [-7.126, -3.756, 11.609], [-11.774, 1.073, 11.609], [-2.479, 5.366, 11.609], [-5.267, 2.683, 11.609], [-8.056, 0.0, 11.609], [0.0, 0.0, 10.858], [-0.93, 3.756, 10.858], [-3.718, 1.073, 10.858], [-6.506, -1.61, 10.858], [-9.295, -4.293, 10.858], [-1.859, 7.513, 10.858], [-4.648, 4.83, 10.858], [-7.436, 2.147, 10.858], [-10.224, -0.537, 10.858], [-2.788, 11.27, 10.858], [-5.577, 8.586, 10.858], [-8.366, 5.903, 10.858], [-11.154, 3.22, 10.858], [-10.534, 5.366, 10.106], [-11.464, -4.83, 10.106], [-2.169, -0.537, 10.106], [-4.957, 10.733, 10.106], [-7.746, 8.05, 10.106], [-0.31, 5.903, 10.106], [-3.098, 3.22, 10.106], [-5.887, 0.537, 10.106], [-8.675, -2.147, 10.106], [-1.239, 9.66, 10.106], [-4.028, 6.976, 10.106], [-6.816, 4.293, 10.106], [-9.605, 1.61, 10.106], [-7.436, 2.147, 8.497], [-8.366, 5.903, 8.497], [-11.154, 3.22, 8.497], [-1.859, 7.513, 8.497], [-4.648, 4.83, 8.497], [-9.295, -4.293, 8.497], [0.0, 13.953, 8.497], [-2.788, 11.27, 8.497], [-5.577, 8.586, 8.497], [-10.224, -0.537, 8.497], [-0.93, 3.756, 8.497], [-3.718, 1.073, 8.497], [-6.506, -1.61, 8.497], [-10.534, 5.366, 7.835], [-11.464, -4.83, 7.835], [-2.169, -0.537, 7.835], [-4.957, 10.733, 7.835], [-7.746, 8.05, 7.835], [-0.31, 5.903, 7.835], [-3.098, 3.22, 7.835], [-5.887, 0.537, 7.835], [-8.675, -2.147, 7.835], [-1.239, 9.66, 7.835], [-4.028, 6.976, 7.835], [-6.816, 4.293, 7.835], [-9.605, 1.61, 7.835], [-8.985, 3.756, 7.133], [-9.915, 7.513, 7.133], [-0.62, 11.806, 7.133], [-3.408, 9.123, 7.133], [-6.197, 6.44, 7.133], [-10.844, -2.683, 7.133], [-1.549, 1.61, 7.133], [-4.338, -1.073, 7.133], [-7.126, -3.756, 7.133], [-11.774, 1.073, 7.133], [-2.479, 5.366, 7.133], [-5.267, 2.683, 7.133], [-8.056, 0.0, 7.133]]}}], "notes_on_the_results": {"notes": ["in the second cell, the atoms of the sheet's lowest plane lie from 2.07 to 2.59 Å over the contact's top plane, and the barriers are means over places that differ by up to 0.41 eV", "the sheet is polar, so its ionisation energy and affinity are those of the side that faces the contact; on the free sheet's far side the vacuum level differs from that side's by −1.36 eV, in r²SCAN", "in the slab's own method the sheet's conduction edge lies at −0.50 eV from the Fermi level, so with 0.1 eV of smearing electrons enter that band and hold the Fermi level there; the electron barrier uses HSE06's edge with its spin–orbit shift, which lies at +0.13 eV from that one", "a bond in the sheet has changed by over 10%, so the barriers only say where the free sheet's edges would lie"]}, "run_times": ["starting structure from the learned potential PET-MAD, 2 runs (177 to 216 atoms): 117 to 131 s each on 16 vCPUs (AMD EPYC).", "r²SCAN+rVV10 relaxation in our DFT code, 4 runs (177 to 216 atoms): 1,509 to 5,625 s each on 60 vCPUs (AMD EPYC, Intel Xeon).", "r²SCAN+rVV10 single point in our DFT code, 2 runs (177 to 216 atoms): 322 to 725 s each on 60 vCPUs (AMD EPYC, Intel Xeon).", "r²SCAN+rVV10 single points on the whole and its two parts in our DFT code, 2 runs (177 to 216 atoms): 494 to 1,144 s each on 60 vCPUs (AMD EPYC, Intel Xeon)."]}